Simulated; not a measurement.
{"formula": "Mg2ZnN2", "space_group": "I4/mmm", "property": "point defect", "of": {"defect": "Zn on Mg's site"}, "method": {"name": "HSE06 supercell at one k-point, with the atoms held where r²SCAN left them after a search in PBEsol, and corrected for its size", "program": "VASP 6.6.1, with our DFT code for the band gap and the permittivities, and pydefect 0.10.1 for the correction"}, "notes": ["Charges from +2 to −2 were calculated, in a supercell of 65 atoms whose images lie 10.0 Å apart. There, at one mean-value k-point, away from Γ, VASP relaxed 15 defect structures with PBEsol, and then, with r²SCAN, the best at each charge that the defect held. A relaxation stops, often at its first step in the second functional, once it is predicted to gain under 4 meV more in the first or 8 meV in the second, and that gain is counted. One that runs out of steps may have up to 50 meV left. The size correction (after Kumagai and Oba) uses a static permittivity of 11.7 to 12.7 by axis.", "An electron that might trap itself beside it wasn't sought. Only the nearest neighbours are listed, so longer bonds may be left out."], "caution": "Some of these results are doubtful; see the notes after them.", "structure": {"cell": {"a": 3.128, "c": 12.132}, "sites": [["Mg", "4e", 0, 0, 0.3277], ["Zn", "2a", 0, 0, 0], ["N", "4e", 0, 0, 0.1504]], "relaxed_in": "r²SCAN", "starting_structure": "a calculated one, made by putting other elements into a structure from the Materials Project or the Crystallography Open Database and relaxing it with the learned potential PET-OMat"}, "values": {"host_band_gap_eV": 1.33, "stable_charges": [0], "further_charges_may_be_stable": true, "transition_levels": []}, "ground_state": {"method": "r²SCAN", "program": "our DFT code", "energy_above_hull_meV_per_atom": 62, "magnetic_order": "none"}, "notes_on_the_results": {"notes": ["VASP then ran HSE06 on two of the defect's structures and on the perfect cell, with the atoms held. Those are the states that were stable in r²SCAN or might become so, and the hybrid hasn't tested any other charge. The valence-band top is the perfect cell's highest level, moved by r²SCAN's step from its k-point to the true top, and the gap of 1.3 eV is HSE06's by our DFT code.", "A carrier is widely spread in the hybrid. In so small a cell its exchange with itself and the size correction then make its level too deep, so that isn't settled.", "A charge of +1 isn't counted, since its last carriers are probably the band's own, which only so small a cell holds near the defect.", "As the Fermi level rises through the gap, the defect's charge seems to go from +1 to 0. (+1/0) isn't settled, and came out 0.09 eV above the valence-band top and 1.24 eV below the conduction-band bottom. No negative state was found to be stable in the gap.", "Counting from the valence-band top, the study from r²SCAN's energies, in the same gap, has no level in the gap.", "At a charge of 0, it has 5 N at 2.13 to 2.23 Å, where Mg had 5 N at 2.15 to 2.23 Å. At a charge of +1, with one unpaired electron and 49% of the atoms' spin on four N, it has 5 N at 2.14 to 2.20 Å, where Mg had 5 N at 2.15 to 2.23 Å.", "At a charge of +1 a carrier has a wide orbital, which in so small a cell gains up to 0.17 eV too much by exchange with itself, so it may be bound that much less.", "The remaining notes are on the crystal's structure and ground state.", "The crystal lies 62 meV per atom above another structure of this formula, one from our own calculations in space group I4/mmm too but with its atoms arranged differently.", "At its size, the gap in r²SCAN is typically 20 to 40% too narrow, by our tests, and can be under half the real one."], "on_the_method": {"known_error": "This sort of defect wasn't checked systematically, but donors' levels deeper than 0.1 eV were 0.3 eV from measured ones on average, and anion vacancies' 0.5 eV."}}, "run_times": {"this_property": ["Our DFT code, r²SCAN single point (5 atoms, 144 k-points): 3 s on 4 vCPUs (Intel Xeon Platinum 8488C).", "Our DFT code, HSE06 single point with band energies (5 atoms, 243 k-points, bands at 2 k-points): 17 s on 16 vCPUs (Intel Xeon).", "Our DFT code, r²SCAN single point with band energies (5 atoms, 486 k-points, bands at 4 k-points): 3 s on 4 vCPUs (Intel Xeon 6975P-C).", "Our DFT code, r²SCAN DFPT Γ-point phonons, permittivity and Born charges with their ground state (5 atoms, 400 k-points, further k-points of its own for the field's response): 14 s on 16 vCPUs (AMD EPYC).", "pydefect, finite-size charge corrections, 14 runs: 1 to 2 s each on 4 vCPUs, summing to 26 s.", "Its runs, timed or not, include those on the perfect crystal, and the semilocal search for the defect's structures."]}}